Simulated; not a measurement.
{"material": "amorphous Ge₄₄Te₅₆", "family": "infrared chalcogenide glasses", "design": {"base": "Ge", "second": "Te", "second_percent": 56, "third": null, "third_percent": 0, "fourth": null, "fourth_percent": 0}, "nominal_atomic_percent": {"Ge": 44.0, "Te": 56.0}, "method": "A learned potential (a NEP) cooled 6 melts of about 100 atoms (starting temperature 1200 K) at 0.7 to 2.1 K/ps, under 0.3 GPa, and another, PET-MAD, annealed them. r²SCAN+rVV10 then relaxed each glass's atoms and volume at 0 K. The melts were cooled under a load, which was chosen to bring six trial glasses near their measured densities. So fast a quench leaves more disorder than a real glass has, and the composition may really crystallise or unmix. The cells were relaxed in r²SCAN+rVV10 at one k-point, without spin, first by VASP and then more tightly by our DFT code, which moved a cell's atoms by up to 0.97 Å. The density, the neighbours, the spectrum and HSE06's levels are our DFT code's, of the cells as it left them. The moduli, the formation energy and any dielectric constant are VASP's, of the cells as VASP had left them. A cell counts as relaxed if no force is over 0.15 eV/Å. A learned potential proposes how the ions follow a strain or a field, and directions in which it slides are pinned. That can leave one cell's modulus a fifth too high. The moduli are Voigt's averages, an upper bound. Neighbours are counted within 0.4 Å of the sum of their covalent radii but not across four-membered rings, and their means are over the atoms. The mean bond length averages each kind of bond's median. The formation energy is from the elements' crystals and molecules, whose runs had their own cutoff and k-meshes, with no correction. The electrons' responses are plain r²SCAN's. The spectrum is our DFT code's, of independent electrons on a 2×2×2 mesh, with the empty bands raised by HSE06's shift. Tauc's line is fitted where α is 100,000 to 400,000 per cm. The index is at 1550 nm, from that spectrum alone. The index leaves out the defects' absorption, below the Tauc gap or under 0.25 eV in r²SCAN. A nearly gapless cell's index can be a fifth from the others'. The gap between a cell's HSE06 levels is left out where its gap at Γ in r²SCAN+rVV10 is under 0.25 eV, as such a cell may have a lower state with spin. In plain r²SCAN the mean gap of the cells whose HSE06 gaps are given is 0.42 eV at Γ, but 0.25 eV on the spectrum's mesh, so a gap at Γ can overstate a cell's band gap.", "check_against_measurements": {"summary": "Against measurements on chalcogenide films and glasses, this method's mean error, and its root-mean-square error in a change, were: density 3% low and 4% (32 cases, and 1 with no value); Young's modulus 14% low and 20% (32 cases); index 7% high and 11% (18 cases); dielectric constant κ 4% high and 24% (8 cases, and 2 with no value); Tauc gap 22% low and 29% (27 cases). Over amorphous materials of all sorts, they were 1% high and 2% for 50 bond lengths, and 1% high and 13% for 53 coordination numbers. Between like materials the Tauc gap did no better than predicting no change. There were too few cases to judge dielectric constant κ. No formation energy or thermal conductivity was compared. The check didn't have our DFT code's relaxation, spectra and levels, so the errors with those are untested.", "properties": {"density": {"bar": "met", "least_change_taken_as_resolved": "10%"}, "Young's modulus": {"bar": "missed, with an error in a change of 20%, against a bar of 13% and 44% for predicting no change", "least_change_taken_as_resolved": "22%"}, "refractive index": {"bar": "missed, with an error in a change of 11%, against a bar of 3.5% and 22% for predicting no change", "least_change_taken_as_resolved": "13%"}, "mean bond length": {"bar": "missed, with an error in a change of 2.7% among films, against a bar of 2% and 22% for predicting no change", "least_change_taken_as_resolved": "4%"}, "mean coordination number": {"bar": "missed, with an error in a change of 13% (15% among films), against a bar of 10% and 69% for predicting no change", "least_change_taken_as_resolved": "17%"}}, "failed": {"Tauc gap, between like materials": "an error in a change of 29%, against a bar of 9% and 24% for predicting no change"}}, "density_g_per_cm3": {"mean": 5.472, "standard_error": 0.061, "cells": 6}, "youngs_modulus_gpa": null, "refractive_index": null, "tauc_gap_ev": {"mean": 0.429, "standard_error": 0.049, "cells": 6}, "mean_coordination": {"mean": 2.923, "standard_error": 0.018, "cells": 6}, "mean_bond_length_angstrom": {"mean": 2.698, "standard_error": 0.018, "cells": 6}, "formation_energy_ev_per_atom": {"mean": 0.059, "standard_error": 0.004, "cells": 6}, "reuss_lower_bound_on_youngs_modulus_gpa": null, "neighbours": {"Ge": {"Ge": {"number": 0.606, "median_distance_angstrom": 2.536}, "Te": {"number": 2.928, "median_distance_angstrom": 2.71}}, "Te": {"Ge": {"number": 2.301, "median_distance_angstrom": 2.71}, "Te": {"number": 0.143, "median_distance_angstrom": 2.865}}}, "spectrum": {"note": "Near and below the gap it includes the defect states that so fast a quench leaves. There one cell's transition can dominate, and so coarse a mesh can exaggerate it. Points that those lowest transitions dominate are left out.", "photon_energy_ev": [0.9, 1.4, 1.9, 2.4, 2.9, 3.4], "epsilon_2": [7.655, 12.312, 14.357, 15.472, 16.338, 15.914]}, "each_cells_hse06_gap_between_levels_at_gamma_ev": [0.604, 0.804, null, 0.513, 0.645, null], "hse06_shift_of_the_spectrum_ev": 0.262, "each_cells_refractive_index": [null, 4.409, 4.527, null, 4.4, 4.968], "notes_on_the_results": {"why_null": "Values of refractive_index and each_cells_refractive_index that aren't known to be sound are left out. Values of youngs_modulus_gpa and reuss_lower_bound_on_youngs_modulus_gpa that aren't known to be sound are left out.", "remarks": ["4 of the 6 melts showed Bragg peaks at first, and ended amorphous only when cooled again, faster.", "Cell 1 gave no response to a field. As VASP had left it, its gap in r²SCAN is under 0.25 eV on the spectrum's finer mesh, which is too narrow for a finite field, and its response is left out.", "Cell 2 gave no response to a field. As VASP had left it, its gap in r²SCAN is under 0.25 eV, which is too narrow for a finite field.", "Cell 3 gave no response to a field. As VASP had left it, its gap in r²SCAN is under 0.25 eV, which is too narrow for a finite field.", "Cell 4 gave no response to a field. As VASP had left it, its gap in r²SCAN is under 0.25 eV on the spectrum's finer mesh, which is too narrow for a finite field, and its response is left out.", "HSE06's highest filled and lowest empty levels at Γ may be a defect's.", "HSE06's shift is how much further apart it puts the six levels on each side of the gap, on average, than r²SCAN does.", "Tauc's line is fitted to the cells' mean r²SCAN spectrum of independent electrons, raised by HSE06's shift, where α is 100,000 to 400,000 cm⁻¹.", "The cells that have a spectrum have a mean density of 5.472 g/cm³."]}, "run_times": ["melt and quench on a learned NEP in LAMMPS, and an anneal on PET-MAD-S 1.6, 6 runs (100 atoms): 686 to 1,038 s each on 4 vCPUs (Intel Xeon).", "r²SCAN+rVV10 relaxation in our DFT code, 6 runs (100 atoms): 76 to 229 s each on 8 vCPUs (AMD EPYC).", "r²SCAN optical spectrum and HSE06 levels in our DFT code, 6 runs (100 atoms): 137 to 371 s each on 16 vCPUs (AMD EPYC, Intel Xeon)."]}